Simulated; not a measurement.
{"formula": "Na2UO2(BO3)", "space_group": "Cmcm", "property": "Bader charges", "method": {"name": "r²SCAN+U (U = 1 eV on uranium), with Bader's analysis of the density", "program": "our DFT code", "known_error": "In our tests on over 100 crystals, our DFT code's and VASP's mean charges of an element differed by 0.01 e in the median, and by about 0.3 e at most, in perchlorates, where our DFT code's match a calculation with all the electrons."}, "notes": ["Sites are numbered by element in the order of the structure's list, and are given only where an element's atoms differ by 0.05 e or more.", "A Bader charge is not an oxidation state: in a salt it's usually smaller, and in an alloy it also counts how the atoms share the space.", "Our own script averages the atoms' charges, and gives any maximum of the density on a bond between two like atoms of a non-metal or metalloid to those atoms.", "The values leave out spin–orbit coupling.", "The remaining notes are on the crystal's structure and ground state.", "The ground state's moments on uranium are the spins alone, without the orbital moments that spin–orbit coupling brings. The real moments on uranium, and their order, may be quite different, or they may vanish.", "In our tests on UO₂, CeO₂ and CeF₃, the gap in r²SCAN+U was about 1 to 3 eV too narrow (against the measured gaps in Chen and Kaltsoyannis, J. Phys. Chem. C 126, 11426, 2022; Lukens et al., Chemical Science, 2023; and Itoh et al., Journal of Luminescence, 2009).", "With spin–orbit coupling a gap in r²SCAN+U is usually too narrow, so it needn't be nearer the real one than the gap without.", "r²SCAN+U can choose the wrong magnetic order, or give one to a crystal that really has none."], "values": {"mean_charges_e": {"Na": 0.89, "U": 2.84, "B": 2.41, "O": -1.41}, "charges_of_unlike_sites_e": {"O1": -1.58, "O2": -1.54, "O3": -1.19}, "mean_basin_volumes_Å3": {"Na": 8.7, "U": 15.3, "B": 1.5, "O": 16.1}}, "structure": {"cell": {"a": 9.941, "b": 6.626, "c": 6.972}, "sites": [["Na", "8e", 0.1873, 0, 0], ["U", "4c", 0, 0.356, 0.25], ["B", "4c", 0, 0.802, 0.25], ["O", "4c", 0, 0.0074, 0.25], ["O", "8f", 0, 0.3075, 0.5826], ["O", "8g", 0.1924, 0.3424, 0.25]], "relaxed_in": "r²SCAN+U (U = 1 eV on uranium)", "starting_structure": "a calculated one from the Open Quantum Materials Database"}, "ground_state": {"method": "r²SCAN+U", "program": "our DFT code", "energy_above_hull_meV_per_atom": 0, "magnetic_order": "antiferromagnetic"}, "run_times": {"this_property": ["Our DFT code, r²SCAN+U single point with Bader charges (18 atoms, 180 k-points, spin-polarised): 37 s on 16 vCPUs (AMD EPYC)."]}}